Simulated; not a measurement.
{"formula": "ScIrCuAl", "space_group": "F-43m", "property": "orbital make-up of the electronic states", "method": {"name": "r²SCAN, with Löwdin's projections of the states", "program": "our DFT code", "known_error": "In our tests on 61 crystals, our DFT code and VASP agreed within 0.05 eV on a centre and 1 point on a share nine times in ten, but another choice of orbitals often changes a share by 10 to 60% of itself, and typically moves a centre by 0.1 eV, or by 0.3 for an early metal's d and 0.7 for a metal's p."}, "notes": ["Our DFT code projects the states on free atoms' orbitals, made orthogonal by Löwdin's method, and our own script averages over energy, so counts and shares are approximate.", "A shell's centre is the mean energy of the middle 80% of its filled states, over all its element's atoms, and its marks are the means around their 10% and 90% points. Its count includes its share of the bonds, so a formally empty shell has one too.", "Energies are from the Fermi level, and states are counted down to −12 eV, or −17 for Sc 3d and Al 3p. A shell may have gaps between its marks, so its centre is a mean and needn't be a level. Weight in a distant band can pull a mark far out, and the centre too.", "Densities of states are of both spins, and are converged to about 5%, except beside narrow peaks and in dips. Those at the Fermi level are averaged over about 0.1 eV, so beside a steep edge they take in its tail.", "The rest of the states lies in shells that aren't named, such as most elements' outer s, or in no orbital, as between the atoms. Most metals' empty p shells aren't projected on, so their neighbours' counts and shares take in part of that weight.", "The d shell of Sc is wide enough to take in part of the neighbours' states, so its weight in the filled states and at the Fermi level can be too high.", "These states are calculated without spin–orbit coupling, which would split Ir 5d."], "structure": {"cell": {"a": 6.204}, "sites": [["Sc", "4a", 0, 0, 0], ["Ir", "4c", 0.25, 0.25, 0.25], ["Cu", "4d", 0.75, 0.75, 0.75], ["Al", "4b", 0.5, 0.5, 0.5]], "relaxed_in": "r²SCAN", "starting_structure": "a calculated one from the Open Quantum Materials Database"}, "values": {"filled_shells": {"Sc 3d": {"electrons_per_atom": 2.0, "centre_eV": -2.8, "lower_mark_eV": -5.6, "upper_mark_eV": -0.4}, "Ir 5d": {"electrons_per_atom": 8.2, "centre_eV": -3.0, "lower_mark_eV": -4.8, "upper_mark_eV": -1.6}, "Cu 3d": {"electrons_per_atom": 9.7, "centre_eV": -3.53, "lower_mark_eV": -4.4, "upper_mark_eV": -2.5}, "Al 3p": {"electrons_per_atom": 2.5, "centre_eV": -3.62, "lower_mark_eV": -6.1, "upper_mark_eV": -0.6}}, "states_at_the_fermi_level_per_eV_per_atom": 0.53, "mean_states_per_eV_per_atom_in_ranges_from_the_fermi_level": {"−1.5 to 0 eV": 0.41, "−0.3 to 0 eV": 0.47, "0 to 0.3 eV": 0.53, "0 to 1.5 eV": 0.36}, "shares_at_the_fermi_level_percent": {"Sc 3d": 27, "Ir 5d": 27, "Al 3p": 23, "Cu 3d": 8, "the rest": 15}, "states_at_the_fermi_level_per_eV_per_atom_of_its_element": {"Sc 3d": 0.58, "Ir 5d": 0.56, "Cu 3d": 0.16, "Al 3p": 0.5}}, "ground_state": {"method": "r²SCAN", "program": "our DFT code", "energy_above_hull_meV_per_atom": 70, "magnetic_order": "none"}, "notes_on_the_results": {"notes": ["Within 1.5 eV of the Fermi level the density of states, per eV and atom and averaged over about 0.1 eV, is highest (0.54) at +0.05 eV. Within 1.5 eV of the Fermi level it is lowest (0.056) at +1.15 eV."]}, "run_times": {"this_property": ["Our DFT code, r²SCAN single point with density of states (4 atoms, 10×10×10 k-mesh, 18×18×18 k-mesh for the density of states): 22 s on 4 vCPUs (Intel Xeon)."]}}